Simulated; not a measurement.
{"title": "HF splitting its H–F bond, from starts over Ga and Sb, on bare GaSb(110)", "sort": "an etchant's dissociation", "process": "chemical etching, by neutral molecules or atoms in a vacuum, with no ions, light or solvent", "equation": "the surface + HF(g) → F (on 1 Ga) + H (on 1 Sb)", "notation": "A star marks an atom that is bound to the rest of the solid, a dot a dangling bond, and (g) one molecule or atom in the gas.", "surface": "bare GaSb(110).", "molecules": ["HF, hydrogen fluoride"], "series": [{"series": "A molecule parts over two of the surface's atoms (the proton's relay: none; the surface: bare GaSb(110); the atoms to which its halves are drawn: Ga and Sb)", "what_changes": "the etchant", "here": "HF"}, {"series": "A molecule parts over two of the surface's atoms (the etchant: HF; the proton's relay: none; the surface: bare GaSb(110); the atoms to which its halves are drawn: Ga and Sb; the earlier steps' gas: HF)", "what_changes": "the number of earlier steps on that atom", "here": "0"}], "method": {"slab": "The slab was cut from the bulk crystal, with 5 atomic layers and a bare, relaxed back. The lowest 2 are held. For this record DFT relaxed all but the 24 held atoms of the slab's 60 (Ga₃₀Sb₃₀), in a periodic cell of 12.95 by 12.21 Å at 90° (1.58 nm²) that is 22.5 Å high. The cell's sides and the held atoms' places were set beforehand, with our DFT code, another plane-wave PAW code.", "dft": "Plane-wave PAW DFT in VASP 6.6.1, with a cutoff of 500 eV, a 2×2 mesh of k-points shifted from Γ by 0.5 and 0.5 of a step, Gaussian smearing of 0.01 eV and a dipole correction. Each gas is one molecule in a box, at the same cutoff. The PAW datasets are VASP's F_GW_new, Ga_d, H_GW and Sb_GW, whose projectors are applied in real space on slabs. Structures were converged on r²SCAN+rVV10's own forces, to 0.045 eV/Å unless a doubt says otherwise, by our optimiser, in which a learned potential only chooses the next point. A few later relaxations took BFGS steps instead. Each energy is then a single point from a fresh start, with its total moment held at a whole number. Where a closed shell on a slab had orbitals that polarise easily, or a narrow gap, a start with opposed moments was tried too, and a triplet if that won, if the gap was narrow or, in r²SCAN+rVV10, if one atom had filled and empty levels close together. A molecule with a small gap was tried at other total moments. Other methods began from r²SCAN+rVV10's moments, and on a slab kept an open shell's total. The lowest state is given, and that search can miss a lower one. The values in HSE06-D3(BJ), rev-vdW-DF2 and RPBE are such single points on r²SCAN+rVV10's structures, and not those methods' own minima or saddles. RPBE has no dispersion term, so can put a state that dispersion binds, as it does a large adsorbed molecule, far too high. Short launches in RPBE start each run, seed its spins, and print the charges of r²SCAN+rVV10's orbitals, which they then hold still. Their energies and forces, of which VASP can warn, aren't used. HSE06's exact exchange is on VASP's coarser grid (PRECFOCK = Fast), which by an estimate puts about 1% of such cases off by 0.02 to 0.05 eV, or over 10% of a small value.", "search": "Paths were searched with the potential PET-MAD (PET-MAD-S 1.6, learned from r²SCAN without spin), with D3(BJ) added. From 2 choices of reacting atoms it relaxed 96 poses with the bonds half made, tried to climb from 2 of them to saddles, and drove the bonds from 10 other starts, and found 12 paths, repeats included. 3 of the lowest paths were then tried in DFT. The record gives one that runs downhill from the gas if there is one, and otherwise the lowest, preferring those without side reactions. Each saddle has a negative curvature in DFT, and was followed down on both sides. A lower path, or another reaction altogether, may exist. Any barrier between the gas and the path's start wasn't searched for in DFT. Beside those counts, a second search from 22 new starts, with another learned potential, offered DFT two further paths. The path that is given came from it.", "zero_point_terms": "They are harmonic, from the vibrations of 8 atoms at and around the reacting bonds, with all the others held. DFT's are from central differences of 0.03 Å, which soften the turning of an X–H, so that a free H₂'s or HF's reads up to about 200i cm⁻¹. "}, "known_errors": ["This sort of step hasn't been checked against measurements. Where 17 saddles from the same search were set against experiments, mostly for small molecules on silicon and metals, r²SCAN+rVV10's energy from the gas was off by 0.38 eV on average (70% of their mean size), and too low in 16. These checks, and any counts of repeated searches, are from calculations in our DFT code, another code. The quickest 26 of 28 steps that were searched afresh in both codes had the same sort of outcome, though in one a search found only a part of the path. Their r²SCAN+rVV10 barriers and other energies differed by a mean 0.018 eV (under 2%), and by at most 0.05 eV but for two reaction energies (0.13 and 0.28 eV), whose searches probably found different products. The other 2 weren't compared.", "In a random 44 steps with a whole barrier, a harder search from another seed moved that by a mean 0.04 eV (3%), and lowered no highest saddle by over 0.05 eV, but in two it found only a barrier 0.3 or 0.5 eV (5 or 48%) higher. Of eight with a partial or stray path, it lowered one by 1.05 eV (75% of those barriers' mean). Of 11 with no barrier, it gave a saddle in one. ", "Energies are electronic ones, extrapolated to no smearing, with no zero-point, thermal or entropy terms and no spin–orbit coupling. They hold for this slab and coverage, and the slab's size wasn't varied for this case."], "reacting_bonds": {"mechanism_searched": "The molecule's F is drawn towards Ga, but may end elsewhere. Its H is drawn towards Sb, but may end elsewhere.", "site_and_mechanism": "over two bonded atoms", "bonds_to_break": ["F61–H62"], "pairs_that_the_search_drew_together": ["Ga49–F61", "Sb55–H62"]}, "outcome": "One saddle was found on the path.", "values": [{"quantity": "barrier", "definition": "The energy of the saddle less that of the path's start.", "eV": {"r²SCAN+rVV10": 0.5, "HSE06-D3(BJ)": 0.63, "rev-vdW-DF2": 0.43, "RPBE": 0.53}, "agreement": "The slab's 3 methods with dispersion span 0.20 eV, or 40% of r²SCAN+rVV10's value.", "zero_point_term_to_add_eV": {"r²SCAN+rVV10": -0.14}}, {"quantity": "saddle's energy from the gas", "definition": "The energy of the saddle less that of the reactants apart. It's negative where the saddle lies below the gas's level.", "eV": {"r²SCAN+rVV10": 0.04, "HSE06-D3(BJ)": 0.23, "rev-vdW-DF2": 0.04, "RPBE": 0.36}, "agreement": "The slab's 3 methods with dispersion agree on the sign, and span 0.19 eV. RPBE, without dispersion, has the same sign as r²SCAN+rVV10.", "zero_point_term_to_add_eV": {"r²SCAN+rVV10": -0.1}}, {"quantity": "reverse barrier", "definition": "The energy of the saddle less that of the path's end.", "eV": {"r²SCAN+rVV10": 0.51, "HSE06-D3(BJ)": 0.56, "rev-vdW-DF2": 0.43, "RPBE": 0.49}, "agreement": "The slab's 3 methods with dispersion span 0.13 eV, or 25% of r²SCAN+rVV10's value.", "zero_point_term_to_add_eV": {"r²SCAN+rVV10": -0.07}}, {"quantity": "adsorption energy", "definition": "The energy of the path's start less that of the reactants apart. It's negative where the gas binds, before it reacts. Only places near the reacting sites were searched.", "eV": {"r²SCAN+rVV10": -0.46, "HSE06-D3(BJ)": -0.4, "rev-vdW-DF2": -0.39, "RPBE": -0.17}, "agreement": "The slab's 3 methods with dispersion agree on the sign, and span 0.07 eV, or 15% of r²SCAN+rVV10's value. RPBE, without dispersion, has the same sign as r²SCAN+rVV10.", "zero_point_term_to_add_eV": {"r²SCAN+rVV10": 0.04}}, {"quantity": "reaction energy", "definition": "The energy of the path's end less that of the reactants apart. It's negative where the step releases energy. The product is the minimum in which this path ends, and may not be the lowest.", "eV": {"r²SCAN+rVV10": -0.46, "HSE06-D3(BJ)": -0.33, "rev-vdW-DF2": -0.39, "RPBE": -0.13}, "agreement": "The slab's 3 methods with dispersion agree on the sign, and span 0.13 eV, or 28% of r²SCAN+rVV10's value. RPBE, without dispersion, has the same sign as r²SCAN+rVV10.", "zero_point_term_to_add_eV": {"r²SCAN+rVV10": -0.03}}, {"quantity": "reaction energy to the lowest product found", "definition": "The energy of the same bond's splitting, to the lowest product found, which was built from another halogen's product of this step, and relaxed by DFT. No path to that product was calculated. This case's series take this value. Its route or site: over two bonded atoms. In it Ga49 is bonded to F61, Sb59, Sb43 and Sb55; Sb55 is bonded to H62, Ga51, Ga40 and Ga49; F61 is bonded to Ga49; H62 is bonded to Sb55.", "eV": {"r²SCAN+rVV10": -0.72, "HSE06-D3(BJ)": -0.6, "rev-vdW-DF2": -0.61, "RPBE": -0.36}, "agreement": "The slab's 3 methods with dispersion agree on the sign, and span 0.12 eV, or 17% of r²SCAN+rVV10's value. RPBE, without dispersion, has the same sign as r²SCAN+rVV10."}], "rate_constants": {"about": "log₁₀ of rates in s⁻¹ over one saddle at one site, by harmonic transition-state theory. Each takes its method's energies, and r²SCAN+rVV10's quantum vibrations of the atoms that the zero-point terms cover, with those under 50 cm⁻¹ raised to that. The spread is that of the methods with dispersion. It isn't the whole error, since tunnelling, other paths, anharmonic motion and the other atoms' entropy are left out. None is given where a barrier is too low for the theory, or from a molecule that the method binds by under 3kT. They haven't been checked against measurements, and aren't rates of growth or etching.", "tables": [{"of": "From the gas over the saddle. It's for a free site and an ideal gas at 1 Torr, and holds while adsorbed molecules mostly desorb again. None is given where they would mostly fill the site.", "rates": [{"celsius": 25, "log10_per_second": {"r²SCAN+rVV10": 3.9, "HSE06-D3(BJ)": 0.8, "rev-vdW-DF2": 4.1, "RPBE": -1.4}, "spread_in_decades": 3.3}, {"celsius": 250, "log10_per_second": {"r²SCAN+rVV10": 3.5, "HSE06-D3(BJ)": 1.7, "rev-vdW-DF2": 3.5, "RPBE": 0.4}, "spread_in_decades": 1.8}, {"celsius": 600, "log10_per_second": {"r²SCAN+rVV10": 3.4, "HSE06-D3(BJ)": 2.3, "rev-vdW-DF2": 3.4, "RPBE": 1.5}, "spread_in_decades": 1.1}]}, {"of": "From the path's start over the saddle. The molecule can desorb instead, so this doesn't rank gases by how readily they react.", "rates": [{"celsius": 25, "log10_per_second": {"r²SCAN+rVV10": 5.9, "HSE06-D3(BJ)": 3.8, "rev-vdW-DF2": 7.1, "RPBE": 5.4}, "spread_in_decades": 3.3}, {"celsius": 250, "log10_per_second": {"r²SCAN+rVV10": 8.6, "HSE06-D3(BJ)": 7.4, "rev-vdW-DF2": 9.2, "RPBE": null}, "spread_in_decades": 1.8}, {"celsius": 600, "log10_per_second": {"r²SCAN+rVV10": 10.0, "HSE06-D3(BJ)": 9.3, "rev-vdW-DF2": 10.4, "RPBE": null}, "spread_in_decades": 1.1}]}, {"of": "Backwards from the path's end over the saddle.", "rates": [{"celsius": 25, "log10_per_second": {"r²SCAN+rVV10": 5.1, "HSE06-D3(BJ)": 4.2, "rev-vdW-DF2": 6.5, "RPBE": 5.4}, "spread_in_decades": 2.3}, {"celsius": 250, "log10_per_second": {"r²SCAN+rVV10": 8.4, "HSE06-D3(BJ)": 7.9, "rev-vdW-DF2": 9.2, "RPBE": 8.5}, "spread_in_decades": 1.3}, {"celsius": 600, "log10_per_second": {"r²SCAN+rVV10": 10.2, "HSE06-D3(BJ)": 9.9, "rev-vdW-DF2": 10.6, "RPBE": 10.3}, "spread_in_decades": 0.7}]}]}, "states": {"about": "All of these are r²SCAN+rVV10's, unless a key names another method. An atom's number is its place in the cell, and a bonded neighbour is any atom within about 1.3 times the sum of the covalent radii, which at a saddle can be a mere contact. Energies count from the surface before the step, with any arriving gas far away. An imaginary wavenumber is from DFT's curvature along a direction that the optimiser's model gave, so its size is roughly a lower limit. Stiff vibrations are the harmonic ones above 1300 cm⁻¹, of the atoms around the reacting bonds alone. A slab's gap and edges are those of the whole thin slab at its k-points, surface states and underside included, so they aren't the material's own. Those points omit Γ, so they can overstate even the slab's gap, and serve only to compare states. Where a molecule has no bound empty level, its LUMO is a state of its box. The dipole is the whole cell's, and is positive where its positive end is on top. Bader's charges are from VASP's smooth valence density, in basins that critic2 found, and in tests lay up to 0.23 e from those of our DFT code (about 6% of Si's, and 10% of H's). ", "in_order": [{"state": "the surface before the step", "is": "a minimum", "bonded_neighbours_Å": {"Ga49": "Sb43 2.62, Sb59 2.63, Sb55 2.63", "Sb55": "Ga49 2.63, Ga51 2.63, Ga40 2.67"}, "bader_charges_e": {"Ga49": 0.32, "Sb55": -0.28}, "gap_eV": {"r²SCAN+rVV10": 1.33, "HSE06-D3(BJ)": 1.66}, "band_edges_from_the_vacuum_eV": {"r²SCAN+rVV10": {"highest_filled": -5.12, "lowest_empty": -3.78}, "HSE06-D3(BJ)": {"highest_filled": -5.24, "lowest_empty": -3.57}}, "dipole_e_Å": 0.0}, {"state": "the arriving gas", "is": "a molecule of HF", "lengths_Å": {"F61–H62": 0.92}, "stiff_vibrations_per_cm": [4055], "bonded_neighbours_Å": {"F61": "H62 0.92", "H62": "F61 0.92"}, "bader_charges_e": {"F61": -0.77, "H62": 0.77}, "homo_lumo_gap_eV": {"r²SCAN+rVV10": 9.72, "HSE06-D3(BJ)": 10.73}}, {"state": "the path's start", "is": "a minimum", "energy_eV": -0.46, "lengths_Å": {"F61–H62": 0.95, "Ga49–F61": 4.69, "Sb55–H62": 2.65}, "stiff_vibrations_per_cm": [3397], "bonded_neighbours_Å": {"Ga49": "Sb43 2.62, Sb59 2.62, Sb55 2.63", "Sb55": "Ga49 2.63, Ga51 2.64, Ga40 2.68", "F61": "H62 0.95", "H62": "F61 0.95"}, "bader_charges_e": {"Ga49": 0.32, "Sb55": -0.4, "F61": -0.8, "H62": 0.72, "sum over the atoms from the gas": -0.08}, "gap_eV": {"r²SCAN+rVV10": 1.33, "HSE06-D3(BJ)": 1.66}, "dipole_e_Å": -0.03}, {"state": "the saddle", "is": "a saddle", "energy_eV": 0.04, "lengths_Å": {"F61–H62": 1.39, "Ga49–F61": 4.51, "Sb55–H62": 1.89}, "imaginary_wavenumber_per_cm": 809, "bonded_neighbours_Å": {"Ga49": "Sb59 2.59, Sb43 2.61, Sb55 2.63", "Sb55": "H62 1.89, Ga49 2.63, Ga40 2.68, Ga51 2.69", "F61": "Ga50 1.97", "H62": "Sb55 1.89"}, "bader_charges_e": {"Ga49": 0.34, "Sb55": -0.25, "F61": -0.73, "H62": 0.2, "sum over the atoms from the gas": -0.54}, "gap_eV": {"r²SCAN+rVV10": 1.25, "HSE06-D3(BJ)": 1.59}, "dipole_e_Å": -0.07, "other_bonds_since_the_reactants": "Ga50–F61 formed"}, {"state": "the path's end", "is": "a minimum", "energy_eV": -0.46, "lengths_Å": {"F61–H62": 3.25, "Ga49–F61": 4.98, "Sb55–H62": 1.7}, "stiff_vibrations_per_cm": [1969], "bonded_neighbours_Å": {"Ga49": "Sb59 2.58, Sb43 2.60, Sb55 2.67", "Sb55": "H62 1.70, Ga51 2.66, Ga49 2.67, Ga40 2.69", "F61": "Ga50 1.81", "H62": "Sb55 1.70"}, "bader_charges_e": {"Ga49": 0.34, "Sb55": -0.01, "F61": -0.76, "H62": -0.21, "sum over the atoms from the gas": -0.97}, "gap_eV": {"r²SCAN+rVV10": 1.25, "HSE06-D3(BJ)": 1.59}, "dipole_e_Å": -0.17, "other_bonds_since_the_reactants": "Ga50–F61 formed"}]}, "structures": {"about": "Positions in Å of the reacting groups and the atoms that hold them, with the vacuum along +z. The minima and saddles are r²SCAN+rVV10's. The slab is periodic in its plane, so two bonded atoms may be printed a cell apart.", "the path's start": "Ga40 6.47 6.06 12.77; Sb43 4.31 1.46 12.76; Ga49 4.27 3.49 14.42; Ga50 4.37 9.45 14.56; Ga51 8.64 3.52 14.45; Sb55 6.43 4.80 15.14; Sb59 2.14 4.80 15.20; F61 4.75 7.76 16.28; H62 5.29 7.01 16.05", "the saddle": "Ga40 6.44 6.10 12.61; Sb43 4.30 1.45 12.78; Ga49 4.11 3.47 14.42; Ga50 4.53 9.12 14.77; Ga51 8.67 3.59 14.49; Sb55 6.32 4.81 14.96; Sb59 2.07 4.86 15.21; F61 5.02 7.62 15.94; H62 5.72 6.45 15.69", "the path's end": "Ga40 6.43 6.17 12.66; Sb43 4.30 1.42 12.73; Ga49 4.06 3.36 14.45; Ga50 4.33 9.29 14.90; Ga51 8.86 3.36 14.42; Sb55 6.47 4.47 14.76; Sb59 2.12 4.87 15.25; F61 4.37 8.02 16.18; H62 6.48 5.55 16.08"}, "run_times": ["search for the step's paths with the learned potential PET-MAD and D3(BJ) (62 atoms): 290 s on 16 vCPUs (AMD EPYC).", "starts for a second search with the learned potential PET-MAD and D3(BJ) (62 atoms): 95 s on 8 vCPUs (AMD EPYC).", "searches for saddles and their ends with a learned potential, and not DFT (62 atoms): 27 s on one shared H100.", "single points on a second search's paths with the learned potential PET-MAD and D3(BJ) (62 atoms): 33 s on 4 vCPUs (AMD EPYC).", "r²SCAN+rVV10 relaxation in VASP, with the learned potential PET-MAD choosing the steps, 3 runs (60 to 62 atoms): 714 to 1,806 s each on 32 vCPUs (AMD EPYC).", "r²SCAN+rVV10 single point in VASP, after a rough start in RPBE, 7 runs (60 to 62 atoms): 948 to 1,475 s each on 32 vCPUs (AMD EPYC, Intel Xeon).", "r²SCAN+rVV10 relaxation of a molecule in VASP, with the learned potential PET-MAD choosing the steps (2 atoms): 112 s on 8 vCPUs (AMD EPYC).", "r²SCAN+rVV10 single point of a molecule in VASP, after a rough start in RPBE (2 atoms): 94 s on 8 vCPUs (AMD EPYC).", "r²SCAN+rVV10 search for saddles and their ends in VASP, with the learned potential PET-MAD choosing the steps (62 atoms): 9,509 s on 32 vCPUs (AMD EPYC).", "search for the lowest product with the learned potential PET-MAD and D3(BJ) (62 atoms): 87 s on 16 vCPUs (AMD EPYC).", "r²SCAN+rVV10 relaxation in VASP, by BFGS steps (62 atoms): 2,354 s on 32 vCPUs (AMD EPYC).", "rev-vdW-DF2 single point in VASP, after a rough start in RPBE, 5 runs (60 to 62 atoms): 590 to 1,027 s each on 32 vCPUs (Intel Xeon).", "RPBE single point in VASP, after a rough start in RPBE, 5 runs (60 to 62 atoms): 625 to 1,094 s each on 32 vCPUs (AMD EPYC, Intel Xeon).", "HSE06-D3(BJ) single point in VASP, after a rough start in RPBE, 5 runs (60 to 62 atoms): 2,416 to 13,801 s each on 32 vCPUs (AMD EPYC, Intel Xeon).", "rev-vdW-DF2 single point of a molecule in VASP, after a rough start in RPBE (2 atoms): 34 s on 8 vCPUs (AMD EPYC).", "RPBE single point of a molecule in VASP, after a rough start in RPBE (2 atoms): 20 s on 8 vCPUs (AMD EPYC).", "HSE06-D3(BJ) single point of a molecule in VASP, after a rough start in RPBE (2 atoms): 30 s on 8 vCPUs (AMD EPYC).", "r²SCAN+rVV10 force constants by finite differences in VASP, 4 runs (60 to 62 atoms): 4,655 to 15,871 s each on 32 vCPUs (AMD EPYC, Intel Xeon).", "r²SCAN+rVV10 force constants by finite differences in VASP (2 atoms): 263 s on 8 vCPUs (AMD EPYC)."]}